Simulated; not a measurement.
{"formula": "LiPt2Al", "space_group": "I4/mmm", "property": "relaxed structure and formation energy", "method": {"name": "r²SCAN", "program": "our DFT code", "known_error": "On alloys and other crystals with few anions or none in our tests, it missed measured formation enthalpies by 0.05 eV per atom and volumes by 1.5% on average. Its competing phases and elements may have used any of our builds. Put on one zero, their energies agreed within 0.13 meV per atom in nine of ten, but about one magnetic run in fifty ended in another state."}, "notes": ["A learned potential took the relaxation's first steps, and DFT finished it. No distortion of lower symmetry was looked for, except any that an order of spins or orbitals brings, so the crystal may be unstable against one.", "The values with spin–orbit coupling rest on a further run, with no atom moved. All the others leave it out. In our tests on six compounds, our DFT code and VASP differed by 0.01 eV per atom on average in the coupling's effect on the formation energy.", "The hull is built from a list of measured and predicted phases of these elements, in the same method. Most of those were relaxed by a learned potential and then loosely by DFT, which in a few left the potential's cell as it was.", "In our tests the cohesive energies of 22 transition metals missed by 0.4 eV per atom on average, and a compound carries its elements' errors in proportion.", "The states at the Fermi level are averaged over about 0.1 eV.", "The formation energy is relative to bcc Li, fcc Pt and fcc Al."], "values": {"formation_energy_eV_per_atom": -1.013, "energy_above_hull_meV_per_atom": 0, "cohesive_energy_eV_per_atom": 5.15, "band_gap_eV": 0.0, "states_at_fermi_level_per_eV_per_atom": 0.17, "unenhanced_sommerfeld_coefficient_mJ_per_K2_per_mol_of_atoms": 0.39, "density_g_per_cm3": 13.2, "volume_Å3_per_atom": 13.33, "magnetic_order": "none", "formation_energy_with_spin_orbit_eV_per_atom": -0.981, "band_gap_with_spin_orbit_eV": 0.0, "states_at_fermi_level_with_spin_orbit_per_eV_per_atom": 0.17, "dimensions_of_bonding": 3, "is_polar": false, "nearest_neighbours_Å": {"Li–Pt": 2.59, "Pt–Al": 2.59}, "neighbours": {"Li": "8 Pt at 2.59 Å and 4 Al at 2.88 Å", "Pt": "4 Li at 2.59 Å, 4 Al at 2.59 Å and 4 Pt at 2.88 Å", "Al": "8 Pt at 2.59 Å and 4 Li at 2.88 Å"}, "lowest_mixture_of_other_formulas": [{"formula": "Li2Pt3Al", "space_group": "Cmmm", "share_of_atoms": 0.5, "formation_energy_eV_per_atom": -0.864, "structure_is_from": "Alexandria"}, {"formula": "LiPt3Al2", "space_group": "C2/m", "share_of_atoms": 0.5, "formation_energy_eV_per_atom": -1.042, "structure_is_by_analogy": true}], "energy_above_that_mixture_meV_per_atom": -60}, "structure": {"cell": {"a": 4.074, "c": 6.427}, "sites": [["Li", "2a", 0, 0, 0], ["Pt", "4d", 0, 0.5, 0.25], ["Al", "2b", 0, 0, 0.5]], "relaxed_in": "r²SCAN", "before_relaxation": {"source": "a calculated one from the Open Quantum Materials Database", "space_group": "I4/mmm", "cell": {"a": 4.098, "c": 6.497}, "sites": [["Li", "2a", 0, 0, 0], ["Pt", "4d", 0, 0.5, 0.25], ["Al", "2b", 0, 0, 0.5]]}}, "notes_on_the_results": {"notes": ["Another structure of this formula, one from the Materials Project in space group Fm-3m, lies 19 meV per atom above the crystal.", "The relaxed crystal is itself among the listed phases, one from OQMD.", "No lower state came from starting with parallel spins."]}, "run_times": {"relaxation_and_ground_state": ["The learned potential PET-MAD, first guess at the structure, which DFT may not use (4 atoms): 19 s on 4 vCPUs (AMD EPYC).", "Our DFT code, r²SCAN single point, 4 runs (4 atoms): from 7 s (200 k-points, spin-polarised) to 10 s (576 k-points, spin-polarised, light settings) on 4 vCPUs (Intel Xeon), summing to 34 s.", "Our DFT code, r²SCAN relaxation (4 atoms, 9×9×9 k-mesh, 4 steps): 9 s on 4 vCPUs (Intel Xeon).", "Our DFT code, r²SCAN relaxation (4 atoms, 16×16×16 k-mesh, 6 steps): 10 s on 16 vCPUs (Intel Xeon).", "Our DFT code, r²SCAN single point with band energies (4 atoms, 800 k-points, bands at 349 k-points): 17 s on 4 vCPUs (Intel Xeon).", "Our DFT code, r²SCAN single point with density of states (4 atoms, 14×14×14 k-mesh): 20 s on 4 vCPUs (Intel Xeon).", "Our DFT code, r²SCAN+SOC single point with density of states (4 atoms, 14×14×14 k-mesh): 20 s on 16 vCPUs (Intel Xeon).", "Together these used 15 vCPU-minutes."]}}